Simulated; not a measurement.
{"formula": "SO3", "space_group": "Ama2", "property": "electric field gradients and quadrupole couplings", "method": {"name": "r²SCAN+rVV10", "program": "dft", "known_error": "In our tests on 74 crystals, 83 quadrupole couplings of various elements lay typically 10% from the measured ones, and within 25% four times in five, though small ones can be far off."}, "notes": ["The gradients are for atoms at rest. Vzz is the tensor's principal value of largest size. A coupling is the size of eQVzz/h, for the isotope's tabulated quadrupole moment Q (Stone, IAEA, INDC(NDS)-0833, 2021). A site's number counts its element's sites in the structure's order.", "The remaining notes are on the crystal's structure and ground state.", "The gap in r²SCAN+rVV10 is typically 20 to 30% too narrow, by our tests."], "values": {"sites": {"S": {"Vzz_1e21_V_per_m2": -11.1, "asymmetry": 0.13, "isotope": "33S", "quadrupole_coupling_size_MHz": 18.6, "highest_NQR_line_MHz": 9.31}, "O1": {"Vzz_1e21_V_per_m2": 18.6, "asymmetry": 0.55, "Vzz_axis": "at 26° to its shortest bond (to S)", "isotope": "17O", "quadrupole_coupling_size_MHz": 11.5, "highest_NQR_line_MHz": 3.27}, "O2": {"Vzz_1e21_V_per_m2": 11.5, "asymmetry": 0.18, "Vzz_axis": "towards a neighbouring S", "isotope": "17O", "quadrupole_coupling_size_MHz": 7.1, "highest_NQR_line_MHz": 2.12}, "O3": {"Vzz_1e21_V_per_m2": 11.8, "asymmetry": 0.05, "Vzz_axis": "towards a neighbouring S", "isotope": "17O", "quadrupole_coupling_size_MHz": 7.29, "highest_NQR_line_MHz": 2.19}}}, "structure": {"cell": {"a": 4.78, "b": 8.93, "c": 4.71}, "sites": [["S", "4b", 0.25, 0.0951, 0], ["O", "4a", 0, 0, 0.1497], ["O", "4b", 0.25, 0.075, 0.7039], ["O", "4b", 0.25, 0.235, 0.1385]], "relaxed_in": "r²SCAN+rVV10", "starting_structure": "a calculated one from the Open Quantum Materials Database"}, "ground_state": {"method": "r²SCAN+rVV10", "program": "dft", "energy_above_hull_meV_per_atom": 34, "magnetic_order": "none"}, "notes_on_the_results": {"notes": ["By Löwdin's projections, O1's p orbital along the axis of Vzz holds 1.34 electrons, and the two across it 1.78 each on average; O2's p orbital along the axis of Vzz holds 1.45 electrons, and the two across it 1.70 each on average; O3's p orbital along the axis of Vzz holds 1.45 electrons, and the two across it 1.71 each on average. These counts move charge from anions to cations, so they compare only between sites with like neighbours, and to about 0.03 electron. In our tests such counts followed large changes of a gradient, but not always those of about 10%.", "The remaining notes are on the crystal's structure and ground state.", "The crystal lies 34 meV per atom above another structure of this formula, a measured one (COD 9010982) in space group P2_1/c."]}, "run_times": {"this_property": ["r²SCAN+rVV10 single point with electric field gradients (8 atoms, 448 k-points): 16 s on 4 vCPUs (AMD EPYC).", "r²SCAN+rVV10 single point (8 atoms, 448 k-points): 23 s on 4 vCPUs (AMD EPYC).", "Together these used 2.6 vCPU-minutes."]}}